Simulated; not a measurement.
{"formula": "BaSr2Al2Sb4", "space_group": "C2/m", "property": "Bader charges", "method": {"name": "r²SCAN+rVV10, with Bader's analysis of the density", "program": "our DFT code", "known_error": "In our tests on over 100 crystals, our DFT code's and VASP's mean charges of an element differed by 0.01 e in the median, and by about 0.3 e at most, in perchlorates, where our DFT code's match a calculation with all the electrons."}, "notes": ["Sites are numbered by element in the order of the structure's list, and are given only where an element's atoms differ by 0.05 e or more.", "A Bader charge is not an oxidation state: in a salt it's usually smaller, and in an alloy it also counts how the atoms share the space.", "Our own script averages the atoms' charges, and gives any maximum of the density on a bond between two like atoms of a non-metal or metalloid to those atoms.", "Electrons between the atoms, as in an electride, count as an atom's unless the density has a maximum there.", "The values leave out spin–orbit coupling."], "caution": "The crystal's structure or ground state is in some doubt; see the notes after the results.", "values": {"mean_charges_e": {"Ba": 1.24, "Sr": 1.43, "Al": 1.45, "Sb": -1.75}, "charges_of_unlike_sites_e": {"Sb1": -1.84, "Sb2": -1.66}, "mean_basin_volumes_Å3": {"Ba": 27.4, "Sr": 22.5, "Al": 13.0, "Sb": 49.0}}, "structure": {"cell": {"a": 17.172, "b": 4.462, "c": 8.196, "beta": 110.37}, "sites": [["Ba", "2a", 0, 0, 0], ["Sr", "4i", 0.1249, 0, 0.5426], ["Al", "4i", 0.3268, 0, 0.0186], ["Sb", "4i", 0.2176, 0, 0.2017], ["Sb", "4i", 0.4711, 0, 0.2857]], "relaxed_in": "r²SCAN+rVV10", "starting_structure": "a calculated one from the Alexandria database"}, "ground_state": {"method": "r²SCAN+rVV10", "program": "our DFT code", "energy_above_hull_meV_per_atom": 82, "magnetic_order": "none"}, "notes_on_the_results": {"notes": ["The remaining notes are on the crystal's structure and ground state.", "The ground state's bands, in r²SCAN+rVV10, touch or overlap only slightly, and that functional can close a real gap."]}, "run_times": {"this_property": ["Our DFT code, r²SCAN+rVV10 single point with Bader charges (9 atoms, 405 k-points): 18 s on 16 vCPUs (AMD EPYC)."]}}